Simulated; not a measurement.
{"formula": "BaAuSeF", "space_group": "Cmme", "property": "relaxed structure and formation energy", "method": {"name": "r²SCAN", "program": "our DFT code", "known_error": "On compounds other than oxides and halides in our tests, it missed measured formation enthalpies by 0.06 eV per atom and volumes by 1.6% on average. Its competing phases and elements may have used any of our builds. Put on one zero, their energies agreed within 0.13 meV per atom in nine of ten, but about one magnetic run in fifty ended in another state."}, "notes": ["A learned potential took the relaxation's first steps, and DFT finished it. No distortion of lower symmetry was looked for, except any that an order of spins or orbitals brings, so the crystal may be unstable against one.", "The values with spin–orbit coupling rest on a further run, with no atom moved. All the others leave it out. In our tests on six compounds, our DFT code and VASP differed by 0.01 eV per atom on average in the coupling's effect on the formation energy.", "The hull is built from a list of measured and predicted phases of these elements, in the same method. Most of those were relaxed by a learned potential and then loosely by DFT, which in a few left the potential's cell as it was.", "In our tests the cohesive energies of 22 transition metals missed by 0.4 eV per atom on average, and a compound carries its elements' errors in proportion.", "The formation energy is relative to bcc Ba, fcc Au, trigonal Se and F₂ molecules.", "Our list of phases has no other structure of this formula, so none was compared.", "In our tests on compounds of Rh, Ir, Pd, Pt or Au with oxygen or a halogen, the gap in r²SCAN was typically 30 to 50% narrower than HSE06's, which may itself be too wide.", "With spin–orbit coupling a gap in r²SCAN is usually too narrow, so it needn't be nearer the real one than the gap without."], "values": {"formation_energy_eV_per_atom": -2.247, "energy_above_hull_meV_per_atom": 0, "cohesive_energy_eV_per_atom": 4.46, "band_gap_eV": 1.99, "gap_is_direct": false, "least_direct_gap_eV": 2.0, "density_g_per_cm3": 7.59, "volume_Å3_per_atom": 23.65, "magnetic_order": "none", "formation_energy_with_spin_orbit_eV_per_atom": -2.236, "band_gap_with_spin_orbit_eV": 1.82, "least_direct_gap_with_spin_orbit_eV": 1.83, "dimensions_of_bonding": 3, "is_polar": false, "nearest_neighbours_Å": {"Au–Se": 2.46, "Ba–F": 2.67}, "neighbours": {"Ba": "4 F at 2.67 Å and 4 Se (2 at 3.44 and 2 at 3.48 Å) [1 more Se at 4.22 Å]", "Au": "2 Se at 2.46 Å (180° apart) and 4 Au (2 at 3.17 and 2 at 3.21 Å)", "Se": "2 Au at 2.46 Å (81° apart) and 4 Ba (2 at 3.44 and 2 at 3.48 Å)", "F": "4 Ba at 2.67 Å"}, "shortest_distances_of_other_pairs_Å": {"Ba–Au": 3.59}, "lowest_mixture_of_other_formulas": [{"formula": "BaAu2Se2", "space_group": "I4_1/amd", "share_of_atoms": 0.625, "formation_energy_eV_per_atom": -1.018, "structure_is_by_analogy": true}, {"formula": "BaF2", "space_group": "Fm-3m", "share_of_atoms": 0.375, "formation_energy_eV_per_atom": -4.183, "structure_is_from": "the Materials Project"}], "energy_above_that_mixture_meV_per_atom": -42}, "structure": {"cell": {"a": 6.34, "b": 6.42, "c": 9.298}, "sites": [["Ba", "4g", 0, 0.25, 0.3456], ["Au", "4c", 0, 0, 0], ["Se", "4g", 0, 0.25, 0.7991], ["F", "4b", 0.25, 0, 0.5]], "relaxed_in": "r²SCAN", "before_relaxation": {"source": "a guess, made by putting other elements into another crystal's structure, and relaxing or resizing it with learned potentials", "space_group": "Cmme", "cell": {"a": 6.327, "b": 6.381, "c": 9.361}, "sites": [["Ba", "4g", 0, 0.25, 0.3455], ["Au", "4c", 0, 0, 0], ["Se", "4g", 0, 0.25, 0.7992], ["F", "4b", 0.25, 0, 0.5]]}}, "notes_on_the_results": {"notes": ["Through its 4 Se and 4 F, Ba shares faces with 4 Ba, edges with 4 Ba, and corners with 4 Ba. That count leaves out Au.", "The relaxed crystal is itself among the listed phases, one built by analogy with a form of BaAgSeF.", "No moments survive from a start with parallel spins.", "The band gap is indirect, from the zone-boundary point k = (0, 0, 0.5) to a point near k = (0, 0, 0.11). At their nearest, the two edges' k-points lie 0.26 Å⁻¹ apart. The least direct gap lies at a point near k = (0, 0, 0.11). Here k is in the reciprocal axes of the conventional cell."]}, "run_times": {"relaxation_and_ground_state": ["The learned potential PET-MAD, first guess at the structure, which DFT may not use (8 atoms): 10 s on 4 vCPUs (AMD EPYC).", "Our DFT code, r²SCAN single point, 3 runs (8 atoms): from 7 s (36 k-points) to 15 s (192 k-points) on 4 vCPUs (AMD EPYC), summing to 34 s.", "Our DFT code, r²SCAN relaxation (8 atoms, 48 k-points, 5 steps): 13 s on 4 vCPUs (AMD EPYC).", "Our DFT code, r²SCAN single point with band energies, 3 runs (8 atoms, 48 k-points): from 7 s (bands at 7 k-points) to 17 s (bands at 79 k-points) on 4 vCPUs (AMD EPYC), summing to 32 s.", "Our DFT code, r²SCAN+SOC single point with band energies (8 atoms, 36 k-points, bands at 12 k-points): 18 s on 4 vCPUs (AMD EPYC).", "Our DFT code, r²SCAN+SOC single point with band energies (8 atoms, 36 k-points, with a search for the band edges over many further k-points): 9 s on 16 vCPUs (AMD EPYC).", "Together these used 9.5 vCPU-minutes."]}}